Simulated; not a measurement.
{"material": "Sr(111) on ThO₂(110) (fluorite structure)", "family": "metal films on oxides and halides", "design": {"metal": "Sr(111)", "substrate": "ThO2(110)"}, "interface": "Sr(111) on ThO₂(110) (fluorite structure)", "metal_structure": "fcc", "model": "A clean film on a clean face, at 0 K. It is strained to a common cell with at least six of its atoms to a layer, and never to a smaller one or a multiple of that, even where the two lattices match, so it usually meets the face at many different sites. The work of adhesion is the work to part them, or twice the metal's surface energy if that is less. The contact angle follows from it by the Young–Dupré equation.", "method": "r²SCAN+rVV10 with PAW at 450 eV, in the DFT code. The learned potential PET-MAD searched for the face's reconstruction and the film's placing, and DFT relaxed the lowest that it found, with the ceramic's lower half held and the film's outer layers rigid. There is no dipole correction. Each material's crystal and surface energy, and an insulator's band edges, were calculated once beforehand, and aren't among this design's timed runs.", "check_against_measurements": {"summary": "The work of adhesion was compared with published wetting, mostly read at second hand (Harding 1970, Ogino 1973, Li 1992, Gladkikh 2015, and others). Nearly all is of liquid drops, whose works were divided by 0.78, the median ratio of the liquids' measured tensions to the calculated surface energies. On 46 pairs, changes were 0.73 J/m² off, against 0.84 for predicting none, but changes of substrate alone were no better than predicting none, and Fe, Co and Ni on silica came out about 1 J/m² too low. So the least change is supported only for a change of metal. A single contact angle, fitted to all pairs, does better, at 0.60. Pairs that reacted in the laboratory were left out, though some are allowed here, such as Ti on MgO. The angle was not scored, and the height and the barrier are unchecked. Three pairs that were found later, on Y₂O₃ and BaTiO₃, were missed by 0.4 to 0.6 J/m², and leave those figures nearly as they are. Only 16 of the listed crystals were compared, so the rest are unchecked, as are films of Sb, Bi and compounds.", "properties": {"work of adhesion": {"bar": "missed, with an error in a change of 0.73 J/m² where at most 0.45 was allowed, and 73% of signs right where 80% were needed", "least_change_taken_as_resolved": "0.8 J/m²"}}, "failed": {"a work of adhesion's change between two substrates": "an error in a change of 0.68 J/m², against a bar of 0.45 and 0.60 for predicting no change"}}, "caution": "Some of these results are doubtful; see the notes after them.", "work_of_adhesion_J_per_m2": 0.86, "work_to_part_J_per_m2": 1.04, "work_to_part_before_sides_relax_J_per_m2": 1.32, "work_to_part_by_PET_MAD_J_per_m2": 0.75, "given_back_as_sides_relax_J_per_m2": {"film": 0.21, "ceramic": 0.07}, "contact_angle_degrees": 0, "metal_surface_energy_J_per_m2": 0.43, "ceramic_surface_energy_mean_of_both_faces_J_per_m2": 1.63, "first_layer_above_highest_ceramic_atom_angstrom": 2.38, "first_layer_to_nearest_ceramic_atom": {"Sr–O": {"least_angstrom": 2.47, "mean_angstrom": 2.64, "film_atoms": 8, "film_atoms_near_the_least": 6, "near_means_within_angstrom": 0.35}, "Sr–Th": {"least_angstrom": 3.62, "mean_angstrom": 3.8, "film_atoms": 8, "film_atoms_near_the_least": 6, "near_means_within_angstrom": 0.35}}, "in_the_top_angstrom_of_a_cell_of_the_bare_face": "2 O and 1 Th", "area_angstrom2": 132.4, "film_principal_strains": [0.0635, -0.0231], "angle_as_laid_between_film_shortest_in_plane_bond_and_face_shortest_repeat_degrees": 27.9, "k_mesh": [3, 2, 1], "electron_barrier_with_HSE06_edges_eV": 1.36, "ceramic_HSE06_gap_on_its_mesh_eV": 6.26, "barrier_range_over_the_middle_atoms_eV": 0.32, "barrier_definition": "The bulk's HSE06 conduction edge, lined up on the electrostatic potential at the slab's middle atoms, less the slab's r²SCAN+rVV10 Fermi level. The range is the span of those atoms' line-ups. That span is between single sites of a thin, relaxed slab, and isn't the mean's error. In 173 test designs the innermost atoms alone moved the mean by at most about 0.25 eV.", "bulk_HSE06_and_r2SCAN_edges_seconds_on_16_CPUs": 8, "structure_relaxed_by_PET_MAD": {"cell_angstrom": [[7.901, 0.0, 0.0], [0.0, 16.761, 0.0], [0.0, 0.0, 31.677]], "elements": ["O", "O", "O", "O", "O", "O", "Th", "Th", "Th", "Th", "Th", "Th", "O", "O", "O", "O", "O", "O", "O", "O", "O", "O", "O", "O", "Th", "Th", "Th", "Th", "Th", "Th", "O", "O", "O", "O", "O", "O", "O", "O", "O", "O", "O", "O", "Th", "Th", "Th", "Th", "Th", "Th", "O", "O", "O", "O", "O", "O", "O", "O", "O", "O", "O", "O", "Th", "Th", "Th", "Th", "Th", "Th", "O", "O", "O", "O", "O", "O", "O", "O", "O", "O", "O", "O", "Th", "Th", "Th", "Th", "Th", "Th", "O", "O", "O", "O", "O", "O", "Sr", "Sr", "Sr", "Sr", "Sr", "Sr", "Sr", "Sr", "Sr", "Sr", "Sr", "Sr", "Sr", "Sr", "Sr", "Sr", "Sr", "Sr", "Sr", "Sr", "Sr", "Sr", "Sr", "Sr", "Sr", "Sr", "Sr", "Sr", "Sr", "Sr", "Sr", "Sr"], "positions_angstrom": [[1.975, 4.272, 5.5], [1.975, 9.859, 5.5], [1.975, 15.446, 5.5], [5.926, 4.272, 5.5], [5.926, 9.859, 5.5], [5.926, 15.446, 5.5], [0.001, 0.001, 5.588], [0.001, 5.588, 5.588], [0.001, 11.174, 5.588], [3.951, 0.001, 5.588], [3.951, 5.588, 5.588], [3.951, 11.174, 5.588], [1.975, 1.316, 5.5], [1.975, 6.902, 5.5], [1.975, 12.489, 5.5], [5.926, 1.316, 5.5], [5.926, 6.902, 5.5], [5.926, 12.489, 5.5], [0.0, 1.381, 7.403], [0.0, 6.968, 7.403], [0.0, 12.555, 7.403], [3.951, 1.381, 7.403], [3.951, 6.968, 7.403], [3.951, 12.555, 7.403], [1.976, 2.794, 7.338], [1.976, 8.381, 7.338], [1.976, 13.968, 7.338], [5.926, 2.794, 7.338], [5.926, 8.381, 7.338], [5.926, 13.968, 7.338], [0.0, 4.206, 7.403], [0.0, 9.793, 7.403], [0.0, 15.38, 7.403], [3.951, 4.206, 7.403], [3.951, 9.793, 7.403], [3.951, 15.38, 7.403], [1.975, 4.19, 9.384], [1.975, 9.777, 9.384], [1.975, 15.364, 9.384], [5.926, 4.19, 9.384], [5.926, 9.777, 9.384], [5.926, 15.364, 9.384], [0.0, 0.0, 9.384], [0.0, 5.587, 9.384], [0.0, 11.174, 9.384], [3.95, 0.0, 9.384], [3.95, 5.587, 9.384], [3.95, 11.174, 9.384], [1.975, 1.397, 9.384], [1.975, 6.984, 9.384], [1.975, 12.571, 9.384], [5.926, 1.397, 9.384], [5.926, 6.984, 9.384], [5.926, 12.571, 9.384], [0.012, 1.41, 11.39], [-0.004, 6.984, 11.381], [-0.023, 12.567, 11.406], [3.932, 1.409, 11.392], [3.956, 6.985, 11.378], [3.97, 12.566, 11.406], [1.973, 2.801, 11.45], [1.977, 8.374, 11.377], [1.975, 13.959, 11.391], [5.925, 2.802, 11.391], [5.927, 8.386, 11.377], [5.924, 13.958, 11.453], [0.022, 4.192, 11.408], [0.005, 9.772, 11.38], [-0.018, 15.348, 11.395], [3.928, 4.191, 11.408], [3.95, 9.773, 11.383], [3.965, 15.347, 11.394], [1.969, 4.322, 13.504], [1.973, 9.814, 13.364], [1.968, 15.372, 13.37], [5.924, 4.26, 13.359], [5.929, 9.778, 13.364], [5.918, 15.478, 13.472], [-0.006, -0.001, 13.17], [-0.01, 5.617, 13.184], [0.011, 11.139, 13.181], [3.943, 0.001, 13.17], [3.96, 5.618, 13.183], [3.941, 11.14, 13.183], [1.966, 1.288, 13.454], [1.977, 6.986, 13.353], [1.974, 12.501, 13.351], [5.918, 1.391, 13.358], [5.924, 6.947, 13.358], [5.92, 12.443, 13.491], [9.84, 17.662, 16.123], [5.894, 15.832, 16.113], [9.878, 21.187, 16.007], [5.913, 19.624, 15.387], [9.902, 25.199, 15.382], [5.95, 25.077, 15.382], [9.86, 30.648, 15.387], [5.92, 29.07, 16.001], [4.294, 17.919, 19.309], [8.241, 15.578, 19.31], [4.417, 22.105, 19.072], [8.157, 19.789, 19.321], [4.342, 26.253, 19.119], [8.294, 24.01, 19.12], [4.212, 30.466, 19.318], [8.368, 28.163, 19.083], [6.728, 17.784, 22.675], [2.777, 15.688, 22.675], [6.728, 21.974, 22.675], [2.777, 19.879, 22.675], [6.728, 26.164, 22.675], [2.777, 24.069, 22.675], [6.728, 30.354, 22.675], [2.777, 28.259, 22.675], [9.361, 17.784, 26.177], [5.411, 15.688, 26.177], [9.361, 21.974, 26.177], [5.411, 19.879, 26.177], [9.361, 26.164, 26.177], [5.411, 24.069, 26.177], [9.361, 30.354, 26.177], [5.411, 28.259, 26.177]]}, "structure_relaxed_by_DFT": {"cell_angstrom": [[7.901, 0.0, 0.0], [0.0, 16.761, 0.0], [0.0, 0.0, 31.677]], "elements": ["O", "O", "O", "O", "O", "O", "Th", "Th", "Th", "Th", "Th", "Th", "O", "O", "O", "O", "O", "O", "O", "O", "O", "O", "O", "O", "Th", "Th", "Th", "Th", "Th", "Th", "O", "O", "O", "O", "O", "O", "O", "O", "O", "O", "O", "O", "Th", "Th", "Th", "Th", "Th", "Th", "O", "O", "O", "O", "O", "O", "O", "O", "O", "O", "O", "O", "Th", "Th", "Th", "Th", "Th", "Th", "O", "O", "O", "O", "O", "O", "O", "O", "O", "O", "O", "O", "Th", "Th", "Th", "Th", "Th", "Th", "O", "O", "O", "O", "O", "O", "Sr", "Sr", "Sr", "Sr", "Sr", "Sr", "Sr", "Sr", "Sr", "Sr", "Sr", "Sr", "Sr", "Sr", "Sr", "Sr", "Sr", "Sr", "Sr", "Sr", "Sr", "Sr", "Sr", "Sr", "Sr", "Sr", "Sr", "Sr", "Sr", "Sr", "Sr", "Sr"], "positions_angstrom": [[1.975, 4.272, 5.5], [1.975, 9.859, 5.5], [1.975, 15.446, 5.5], [5.926, 4.272, 5.5], [5.926, 9.859, 5.5], [5.926, 15.446, 5.5], [0.001, 0.001, 5.588], [0.001, 5.588, 5.588], [0.001, 11.174, 5.588], [3.951, 0.001, 5.588], [3.951, 5.588, 5.588], [3.951, 11.174, 5.588], [1.975, 1.316, 5.5], [1.975, 6.902, 5.5], [1.975, 12.489, 5.5], [5.926, 1.316, 5.5], [5.926, 6.902, 5.5], [5.926, 12.489, 5.5], [0.0, 1.381, 7.403], [0.0, 6.968, 7.403], [0.0, 12.555, 7.403], [3.951, 1.381, 7.403], [3.951, 6.968, 7.403], [3.951, 12.555, 7.403], [1.976, 2.794, 7.338], [1.976, 8.381, 7.338], [1.976, 13.968, 7.338], [5.926, 2.794, 7.338], [5.926, 8.381, 7.338], [5.926, 13.968, 7.338], [0.0, 4.206, 7.403], [0.0, 9.793, 7.403], [0.0, 15.38, 7.403], [3.951, 4.206, 7.403], [3.951, 9.793, 7.403], [3.951, 15.38, 7.403], [1.975, 4.19, 9.384], [1.975, 9.777, 9.384], [1.975, 15.364, 9.384], [5.926, 4.19, 9.384], [5.926, 9.777, 9.384], [5.926, 15.364, 9.384], [0.0, 0.0, 9.384], [0.0, 5.587, 9.384], [0.0, 11.174, 9.384], [3.95, 0.0, 9.384], [3.95, 5.587, 9.384], [3.95, 11.174, 9.384], [1.975, 1.397, 9.384], [1.975, 6.984, 9.384], [1.975, 12.571, 9.384], [5.926, 1.397, 9.384], [5.926, 6.984, 9.384], [5.926, 12.571, 9.384], [-0.003, 1.409, 11.353], [0.006, 6.985, 11.355], [-0.014, 12.564, 11.372], [3.951, 1.409, 11.353], [3.948, 6.986, 11.352], [3.963, 12.562, 11.37], [1.974, 2.793, 11.436], [1.977, 8.375, 11.379], [1.975, 13.965, 11.395], [5.925, 2.794, 11.394], [5.928, 8.385, 11.379], [5.924, 13.965, 11.434], [0.013, 4.198, 11.37], [-0.002, 9.773, 11.352], [-0.002, 15.351, 11.356], [3.936, 4.196, 11.372], [3.958, 9.775, 11.355], [3.95, 15.35, 11.355], [1.972, 4.304, 13.389], [1.978, 9.812, 13.299], [1.972, 15.365, 13.35], [5.926, 4.253, 13.308], [5.935, 9.771, 13.354], [5.924, 15.466, 13.334], [-0.003, -0.001, 13.2], [-0.005, 5.609, 13.206], [0.007, 11.151, 13.211], [3.946, 0.003, 13.2], [3.958, 5.608, 13.21], [3.946, 11.15, 13.206], [1.974, 1.298, 13.315], [1.985, 6.988, 13.35], [1.976, 12.507, 13.304], [5.923, 1.397, 13.345], [5.928, 6.948, 13.298], [5.923, 12.454, 13.388], [9.834, 17.63, 16.227], [5.885, 15.856, 16.201], [9.833, 21.265, 16.055], [5.908, 19.671, 15.4], [9.93, 25.288, 15.411], [5.979, 24.986, 15.412], [9.858, 30.6, 15.4], [5.881, 28.985, 16.065], [4.264, 17.998, 19.274], [8.202, 15.494, 19.276], [4.442, 22.15, 18.878], [8.119, 19.733, 19.283], [4.334, 26.296, 19.054], [8.282, 23.959, 19.047], [4.164, 30.526, 19.278], [8.398, 28.109, 18.884], [6.711, 17.788, 22.601], [2.761, 15.693, 22.601], [6.711, 21.979, 22.601], [2.761, 19.884, 22.601], [6.711, 26.169, 22.601], [2.761, 24.074, 22.601], [6.711, 30.359, 22.601], [2.761, 28.264, 22.601], [9.345, 17.789, 26.103], [5.395, 15.694, 26.103], [9.345, 21.979, 26.103], [5.395, 19.884, 26.103], [9.345, 26.169, 26.103], [5.395, 24.074, 26.103], [9.345, 30.359, 26.103], [5.395, 28.264, 26.103]]}, "work_of_adhesion_is_capped": "The calculated work to part is larger than the metal's own work of cohesion, so the work of adhesion is the latter. The work to part is the interface's, and a margin of under about 0.1 J/m² doesn't settle which would break first.", "notes_on_the_results": {"warnings": ["The first layer's atoms have moved sideways against one another by 0.6 Å in rms, so that layer has turned or rearranged under the rest of the film, and the results are for that structure. In PET-MAD this placing takes 0.75 J/m² to part, against a median of 0.75 for all 16."]}, "run_times": ["search of a film's placings with PET-MAD (122 atoms): 230 s on 16 vCPUs (AMD EPYC).", "r²SCAN+rVV10 relaxation of a slab, 5 runs (32 to 122 atoms): 43 to 881 s each on 16 vCPUs (AMD EPYC, Intel Xeon).", "r²SCAN+rVV10 levels of a slab (122 atoms): 145 s on 16 vCPUs (AMD EPYC)."]}